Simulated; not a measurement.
{"formula": "CoAs3", "space_group": "Im-3", "property": "the elastic constants, and the bulk, shear and Young's moduli", "method": {"name": "small strains, starting from the crystal as relaxed in RPBE", "program": "our DFT code", "run_in": "RPBE", "as_run": ["Our DFT code strained the relaxed crystal, in RPBE."], "in_general": "The cell is strained slightly along each independent direction, its atoms are relaxed, and the elastic constants are read from the stresses, in the ground state's own method and magnetic order. The moduli are Hill's means for a dense polycrystal at 0 K. They say how a perfect crystal gives at first, and nothing of when it yields or breaks. Our DFT code, VASP or ABINIT gives the forces and stresses, and our own scripts fit the constants to them. Outside our DFT code they also relax the atoms, and they correct VASP's stress for its cutoff."}, "notes": ["Our DFT code strained the relaxed crystal, in RPBE."], "values": {"bulk_modulus_in_GPa": 106, "shear_modulus_in_GPa": 81, "Young's_modulus_in_GPa": 193}, "structure": {"cell": {"a": 8.325}, "sites": [["Co", "8c", 0.25, 0.25, 0.25], ["As", "24g", 0, 0.1515, 0.3418]], "relaxed_in": "RPBE", "starting_structure": "a measured one from the Crystallography Open Database"}, "notes_on_the_results": {"notes": ["Elastic constants in GPa (atoms relaxed under strains of about 2%): C₁₁ = 228, C₁₂ = 45.0, C₄₄ = 74.1.", "A polycrystal, by Hill's mean: bulk modulus 106 GPa, shear modulus 80.6 GPa, Young's modulus 193 GPa, Poisson's ratio 0.20."]}, "run_times": {"this_calculation": ["Our DFT code, RPBE relaxation in a fixed cell for the elastic constants, 2 runs (16 atoms, 10×10×10 k-mesh, 5 steps): 2.4 to 7.5 min each on 16 vCPUs."]}}